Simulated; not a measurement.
{"material": "amorphous SiO₂/largely crystalline HfO₂ with an oxide layer of 75% Tm and 25% In", "family": "dipole layers between amorphous silica and largely crystalline hafnia", "design": {"dopant": "Tm", "codopant": "In", "share": 25}, "added_cations_1e14_per_cm2": {"In": 1.81, "Tm": 5.44}, "method": "Learned potentials made this structure. NEP89 quenched the two films, and PET-MAD relaxed them, and then, with every mass set to 25 u, melted the middle of the stack at 5000 K, held it at 3200 K for 4.5 ps, cooled it to 1400 K in 9 ps and then to 100 K, and relaxed it. r²SCAN in our DFT code at 500 eV (PAW, Γ point, dipole correction) then relaxed it for up to 12 steps, towards 0.12 eV/Å. Atoms tagged 0 stayed where the potentials put them, and those tagged 2 moved as one body. The undoped stacks' and crystalline oxides' values were calculated beforehand in our DFT code, with the same PAW files. A threshold shift is the vacuum step of a blank, which is the same stack with a layer of HfO₂, less this stack's. The learned potential is poor for open 4f shells, so it melted Lu in place of Tm, and only the DFT relaxation tells the two apart. There Tm is trivalent, with its 4f electrons held in the core, so their levels are left out of the gap.", "check_against_measurements": "This method missed its check: for six elements, differences between mean shifts were 0.32 V off, where 0.25 was allowed and predicting no change gives 0.44. That supports a large change's direction, and not its size. The other quantities are unchecked. No measured shift was compared for In. No measured shift was compared for Tm.", "limits": "There is no silicon channel, gate metal or fixed charge, and the layer was put at the interface by hand. The potentials have no explicit long-range electrostatics. PET-MAD's energies favour large dipoles more than r²SCAN's do, so it probably exaggerates differences between layers. The slab's free faces can set its gap. The melt's height is fixed by an assumed volume for each oxide, which the added thickness mostly repeats.", "note": "This is one small glass. Its step scatters from glass to glass by 0.6 to 1.2 V, depending on the layer, so only the mean of many is a prediction. A state's shares are as our DFT code divides it among the atoms, and another division would give other shares.", "caution": "Some of these results are doubtful; see the notes after them.", "zero_of_the_shifts": "The blank only adds HfO₂ to HfO₂, which should shift nothing, yet its vacuum step lies 0.26 ± 0.05 V from that of the stack with no layer, for an unknown cause. So the zero of these shifts is unsure by about that much, and those from the blank were mostly more negative than the measured ones. This layer's mean shift is negative from the blank and positive from the stack with no layer, so the calculation doesn't show which way it moves a threshold.", "threshold_shift_of_all_cells_V": {"mean": -0.171, "standard_error": 0.075, "cells": 128, "mean_from_the_stack_with_no_layer": 0.094}, "r2SCAN": {"vacuum_step_hafnia_less_silica_eV": -1.125, "slab_gap_eV": 3.269, "highest_filled_state_shares": {"Si": 0.0, "O": 0.93, "Hf": 0.06, "In": 0.01, "Tm": 0.0}, "lowest_empty_state_shares": {"Si": 0.06, "O": 0.53, "Hf": 0.01, "In": 0.35, "Tm": 0.05}, "threshold_shift_V": -0.658, "largest_force_left_eV_per_angstrom": 0.156, "dopants": {"In": {"effective_coordination_number": 4.98, "oxygen_bond_angstrom": 2.153, "share_of_its_oxygens_on_Si": 0.45, "share_of_its_oxygens_on_Hf": 0.55}, "Tm": {"effective_coordination_number": 5.1, "oxygen_bond_angstrom": 2.209, "share_of_its_oxygens_on_Si": 0.45, "share_of_its_oxygens_on_Hf": 0.59}}, "Si_O_Si_bridges": 42, "oxygens_on_one_Si": 12, "O_O_bonds": 0}, "structure_from_the_learned_potentials": {"cell_angstrom": [10.5, 10.5, 29.0], "elements": "Si Si Si O O Si O Si O O O O O Si O Si O Si O O O Si O O Si O O O O O Si Si Si O Si Si O Si O O O O Si O Si O O O O O Si Si O O O Si Si O O O Si O O Si O O O O O O O O O O Hf O Hf Hf Hf O O Hf O O O O O O Hf Hf O Hf Hf O O Hf Hf O O Hf Hf Hf O O O Hf O Hf O Hf Hf O O O O O Hf O O Hf O O O O O O O O O O Hf O O O O O Hf O O Hf O O O Hf In O O O Tm O O O In Tm O Tm O O Tm O Tm O Tm O", "tags": "01111111100001010101110111110010001100111110011111000000000100001001011121112222112112211221212212122121211122121112112211112121121122212122222111111111111111111111", "positions_angstrom": [[6.223, 4.49, 6.454], [6.134, 4.346, 9.531], [8.309, 2.892, 10.511], [1.146, 2.234, 16.034], [7.643, 7.178, 10.471], [1.511, 3.925, 11.183], [1.004, 4.588, 9.722], [8.833, 7.67, 11.428], [1.647, 5.224, 12.265], [4.187, 0.811, 5.804], [7.568, 8.087, 5.906], [6.368, 3.982, 7.982], [7.666, 4.291, 5.706], [0.901, 6.674, 12.181], [9.73, 7.758, 7.387], [10.429, 3.245, 15.828], [4.166, 2.169, 7.998], [7.25, 9.759, 12.448], [9.373, 4.705, 7.641], [8.35, 2.694, 12.109], [0.941, 0.041, 13.307], [2.213, 10.491, 12.262], [4.89, 8.663, 6.259], [9.813, 6.451, 11.854], [4.625, 8.416, 12.364], [5.505, 5.821, 9.702], [5.083, 8.118, 10.805], [7.076, 9.961, 10.827], [3.679, 10.112, 8.097], [10.27, 10.38, 7.114], [7.405, 0.074, 9.339], [9.988, 9.17, 8.128], [6.169, 7.696, 6.715], [6.127, 0.39, 8.279], [6.141, 7.298, 9.842], [4.273, 2.384, 11.221], [9.416, 6.224, 5.357], [9.2, 7.764, 5.852], [9.7, 3.031, 9.777], [0.694, 2.833, 12.014], [3.195, 9.23, 12.638], [9.894, 8.783, 10.84], [0.951, 8.864, 10.342], [8.571, 9.499, 8.805], [10.389, 3.931, 8.653], [5.354, 3.211, 10.311], [7.782, 1.582, 9.727], [7.584, 4.307, 10.241], [3.027, 3.416, 10.988], [8.124, 8.397, 12.684], [9.216, 4.729, 6.011], [3.746, 9.859, 6.477], [6.428, 7.874, 8.338], [5.076, 3.48, 5.849], [2.205, 9.547, 5.937], [0.645, 10.102, 5.781], [0.906, 2.618, 6.112], [0.977, 9.071, 8.748], [0.717, 1.18, 5.309], [4.345, 0.961, 10.348], [3.995, 2.358, 6.378], [5.842, 6.102, 6.416], [2.51, 2.918, 5.986], [4.596, 0.791, 8.76], [1.626, 10.246, 10.805], [0.59, 2.769, 7.732], [10.373, 3.712, 5.435], [1.617, 7.541, 10.985], [10.183, 8.895, 5.086], [5.739, 9.46, 12.996], [7.331, 6.956, 15.457], [4.535, 7.042, 13.188], [9.813, 4.694, 22.092], [8.354, 9.746, 16.979], [6.001, 7.823, 20.031], [5.347, 1.811, 15.405], [1.064, 0.559, 22.385], [6.313, 8.468, 23.482], [2.809, 3.221, 23.484], [6.313, 9.941, 22.093], [4.35, 5.652, 16.315], [9.967, 3.376, 19.255], [6.313, 1.969, 21.899], [10.232, 1.41, 18.476], [4.656, 0.962, 20.336], [4.561, 1.924, 23.857], [1.063, 1.929, 23.857], [4.938, 3.399, 19.225], [6.398, 4.897, 19.335], [9.813, 3.223, 23.484], [2.814, 9.944, 22.098], [9.516, 7.03, 19.49], [6.31, 3.22, 23.484], [3.205, 0.267, 15.257], [1.063, 7.177, 23.858], [9.816, 8.472, 23.486], [3.7, 1.965, 14.237], [2.813, 1.972, 21.899], [6.69, 4.458, 17.403], [4.563, 0.557, 22.384], [4.561, 5.806, 22.377], [6.455, 1.737, 19.713], [6.316, 7.218, 21.895], [4.944, 5.982, 20.311], [8.059, 1.925, 23.855], [1.427, 0.831, 17.497], [2.631, 7.448, 15.777], [3.142, 2.223, 19.741], [8.064, 7.174, 23.851], [1.062, 5.811, 22.381], [7.378, 8.129, 17.095], [1.059, 4.371, 23.91], [6.061, 1.12, 17.885], [9.28, 2.606, 14.811], [3.386, 1.836, 17.663], [4.562, 4.366, 23.905], [3.904, 7.429, 17.31], [1.441, 3.17, 19.527], [9.819, 1.974, 21.9], [2.814, 8.47, 23.484], [8.856, 6.709, 17.613], [6.802, 4.343, 14.686], [1.96, 0.479, 19.654], [7.824, 6.055, 20.271], [8.061, 4.367, 23.906], [0.24, 8.694, 19.472], [9.815, 9.944, 22.097], [7.964, 0.45, 13.268], [7.803, 8.487, 19.294], [6.312, 4.691, 22.092], [2.452, 8.931, 19.654], [7.966, 0.571, 20.251], [4.564, 7.172, 23.851], [2.812, 7.221, 21.897], [9.824, 7.223, 21.898], [4.415, 8.876, 19.997], [8.062, 5.806, 22.38], [3.103, 9.61, 17.762], [2.81, 4.694, 22.095], [8.063, 0.556, 22.384], [4.565, 9.614, 23.909], [8.062, 9.616, 23.91], [1.065, 9.62, 23.914], [4.637, 0.216, 16.835], [9.197, 10.146, 18.806], [0.311, 4.739, 15.281], [3.366, 3.759, 14.874], [5.106, 2.425, 12.71], [2.154, 5.619, 14.733], [3.013, 1.365, 12.407], [1.128, 7.309, 13.637], [0.645, 9.886, 16.525], [9.947, 1.593, 13.056], [5.658, 6.076, 14.66], [9.65, 3.674, 17.245], [1.667, 9.126, 14.942], [2.604, 7.192, 18.717], [5.912, 6.904, 18.225], [8.309, 5.144, 16.187], [5.397, 8.858, 16.616], [7.014, 2.439, 13.837], [7.809, 3.349, 19.677], [4.848, 3.537, 16.826], [10.433, 5.322, 19.605]]}, "structure_after_r2SCAN": {"cell_angstrom": [10.5, 10.5, 29.0], "elements": "Si Si Si O O Si O Si O O O O O Si O Si O Si O O O Si O O Si O O O O O Si Si Si O Si Si O Si O O O O Si O Si O O O O O Si Si O O O Si Si O O O Si O O Si O O O O O O O O O O Hf O Hf Hf Hf O O Hf O O O O O O Hf Hf O Hf Hf O O Hf Hf O O Hf Hf Hf O O O Hf O Hf O Hf Hf O O O O O Hf O O Hf O O O O O O O O O O Hf O O O O O Hf O O Hf O O O Hf In O O O Tm O O O In Tm O Tm O O Tm O Tm O Tm O", "tags": "01111111100001010101110111110010001100111110011111000000000100001001011121112222112112211221212212122121211122121112112211112121121122212122222111111111111111111111", "positions_angstrom": [[6.223, 4.49, 6.454], [6.167, 4.312, 9.538], [8.367, 2.848, 10.486], [1.85, 2.188, 15.636], [7.722, 7.145, 10.45], [1.562, 3.954, 11.112], [0.983, 4.633, 9.684], [8.913, 7.655, 11.416], [1.813, 5.261, 12.134], [4.187, 0.811, 5.804], [7.568, 8.087, 5.906], [6.368, 3.982, 7.982], [7.666, 4.291, 5.706], [1.027, 6.682, 12.173], [9.73, 7.758, 7.387], [11.148, 3.287, 15.631], [4.166, 2.169, 7.998], [7.297, 9.723, 12.434], [9.373, 4.705, 7.641], [8.494, 2.636, 12.069], [1.038, 0.013, 13.33], [2.279, 10.512, 12.257], [4.89, 8.663, 6.259], [9.916, 6.472, 11.898], [4.665, 8.387, 12.332], [5.569, 5.796, 9.745], [5.143, 8.1, 10.785], [7.094, 9.95, 10.825], [3.679, 10.112, 8.097], [10.27, 10.38, 7.114], [7.403, 0.065, 9.333], [9.988, 9.17, 8.128], [6.169, 7.696, 6.715], [6.127, 0.39, 8.279], [6.204, 7.275, 9.835], [4.27, 2.375, 11.19], [9.416, 6.224, 5.357], [9.2, 7.764, 5.852], [9.737, 2.975, 9.735], [0.739, 2.888, 11.95], [3.273, 9.244, 12.602], [9.928, 8.809, 10.849], [0.986, 8.899, 10.342], [8.571, 9.499, 8.805], [10.389, 3.931, 8.653], [5.379, 3.164, 10.27], [7.778, 1.571, 9.712], [7.611, 4.26, 10.267], [3.04, 3.379, 10.849], [8.136, 8.334, 12.661], [9.216, 4.729, 6.011], [3.746, 9.859, 6.477], [6.428, 7.874, 8.338], [5.076, 3.48, 5.849], [2.205, 9.547, 5.937], [0.645, 10.102, 5.781], [0.906, 2.618, 6.112], [0.977, 9.071, 8.748], [0.717, 1.18, 5.309], [4.338, 0.931, 10.351], [3.995, 2.358, 6.378], [5.842, 6.102, 6.416], [2.51, 2.918, 5.986], [4.596, 0.791, 8.76], [1.66, 10.284, 10.805], [0.59, 2.769, 7.732], [10.373, 3.712, 5.435], [1.667, 7.578, 10.953], [10.183, 8.895, 5.086], [5.801, 9.377, 12.998], [8.026, 6.865, 15.09], [4.585, 6.985, 13.136], [10.648, 4.796, 21.749], [8.958, 9.79, 16.496], [6.848, 7.909, 19.683], [5.596, 1.752, 15.156], [1.9, 0.661, 22.042], [7.148, 8.569, 23.139], [3.644, 3.323, 23.141], [7.148, 10.043, 21.75], [5.089, 5.834, 15.958], [10.765, 3.416, 19.07], [7.148, 2.071, 21.556], [11.022, 1.492, 18.21], [5.473, 1.069, 20.008], [5.396, 2.026, 23.514], [1.898, 2.031, 23.514], [5.71, 3.494, 18.896], [7.195, 4.96, 19.04], [10.648, 3.325, 23.141], [3.65, 10.046, 21.755], [10.325, 7.084, 19.057], [7.145, 3.322, 23.141], [3.479, 0.205, 15.292], [1.898, 7.279, 23.515], [10.651, 8.574, 23.143], [3.689, 2.005, 14.338], [3.648, 2.073, 21.556], [7.467, 4.521, 17.127], [5.398, 0.659, 22.041], [5.396, 5.908, 22.034], [7.272, 1.797, 19.363], [7.151, 7.32, 21.552], [5.775, 6.079, 19.996], [8.894, 2.026, 23.512], [2.228, 0.804, 17.33], [3.128, 7.53, 15.67], [3.963, 2.344, 19.442], [8.899, 7.276, 23.508], [1.897, 5.912, 22.038], [8.088, 8.117, 16.687], [1.894, 4.473, 23.568], [6.787, 1.167, 17.54], [9.827, 2.749, 14.786], [4.077, 1.923, 17.392], [5.397, 4.467, 23.562], [4.605, 7.535, 17.032], [2.225, 3.23, 19.352], [10.654, 2.075, 21.558], [3.649, 8.572, 23.141], [9.634, 6.736, 17.175], [7.054, 4.232, 14.565], [2.752, 0.535, 19.418], [8.634, 6.169, 19.919], [8.896, 4.469, 23.564], [1.082, 8.691, 19.194], [10.65, 10.046, 21.754], [8.014, 0.413, 13.243], [8.617, 8.554, 18.84], [7.147, 4.793, 21.749], [3.266, 8.938, 19.502], [8.772, 0.624, 19.865], [5.4, 7.274, 23.508], [3.647, 7.323, 21.554], [10.659, 7.325, 21.555], [5.283, 8.987, 19.718], [8.897, 5.908, 22.037], [3.856, 9.63, 17.596], [3.645, 4.795, 21.752], [8.898, 0.658, 22.041], [5.4, 9.716, 23.566], [8.897, 9.718, 23.567], [1.9, 9.721, 23.571], [5.321, 0.246, 16.601], [9.978, 10.184, 18.284], [1.039, 4.736, 15.026], [3.904, 3.882, 14.826], [5.094, 2.463, 12.64], [2.85, 5.773, 14.48], [3.031, 1.409, 12.462], [1.361, 7.311, 13.606], [1.166, 9.832, 16.659], [10.102, 1.613, 13.065], [6.286, 6.154, 14.264], [10.482, 3.745, 17.07], [1.934, 9.079, 14.911], [3.476, 7.213, 18.557], [6.663, 7.004, 17.887], [9.028, 5.079, 15.831], [6.083, 8.908, 16.232], [6.979, 2.373, 13.588], [8.583, 3.425, 19.409], [5.594, 3.681, 16.447], [11.213, 5.386, 19.259]]}, "notes_on_the_results": {"known_limit": "Where our DFT code holds a lanthanide's 4f shell in the core, it uses pslibrary's PAW files with an added f projector. That projector was set by agreement with VASP, so a repeat in VASP isn't wholly independent. "}, "run_times": ["melt and quench of 2 cells with the learned potential PET-MAD, 64 runs (164 atoms): 2,062 to 6,628 s each on 4 vCPUs (AMD EPYC, Intel Xeon).", "r²SCAN relaxation in our DFT code, 128 runs (164 atoms): 166 to 1,168 s each on 16 vCPUs (AMD EPYC, Intel Xeon).", "HSE06 single point in our DFT code, 4 runs (164 atoms): 522 to 1,091 s each on 16 vCPUs (AMD EPYC, Intel Xeon)."]}